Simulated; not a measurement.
{"formula": "RbLi3Se2", "space_group": "C2/m", "property": "electric field gradients and quadrupole couplings", "method": {"name": "r²SCAN", "program": "dft", "known_error": "In our tests on 74 crystals, 83 quadrupole couplings of various elements lay typically 10% from the measured ones, and within 25% four times in five, though small ones can be far off."}, "notes": ["The gradients are for atoms at rest. Vzz is the tensor's principal value of largest size. A coupling is the size of eQVzz/h, for the isotope's tabulated quadrupole moment Q (Stone, IAEA, INDC(NDS)-0833, 2021). A site's number counts its element's sites in the structure's order.", "The remaining notes are on the crystal's structure and ground state.", "The gap in r²SCAN is typically 20 to 30% too narrow, by our tests."], "caution": "Some of these results are doubtful; see the notes after them.", "values": {"sites": {"Rb": {"Vzz_1e21_V_per_m2": -2.63, "asymmetry": 0.84, "isotope": "87Rb", "quadrupole_coupling_size_MHz": 8.47, "highest_NQR_line_MHz": 4.71}, "Li1": {"Vzz_1e21_V_per_m2": 0.3, "asymmetry": 0.32, "Vzz_axis": "at 83° to its shortest bond (to Se)", "isotope": "7Li", "quadrupole_coupling_size_MHz": 0.294, "highest_NQR_line_MHz": 0.149}, "Li2": {"Vzz_1e21_V_per_m2": -0.092, "asymmetry": 0.3, "Vzz_axis": "along a", "isotope": "7Li", "quadrupole_coupling_size_MHz": 0.089, "highest_NQR_line_MHz": 0.045}, "Li3": {"Vzz_1e21_V_per_m2": 0.104, "asymmetry": 0.95, "Vzz_axis": "at 81° to its shortest bond (to Se)", "isotope": "7Li", "quadrupole_coupling_size_MHz": 0.101, "highest_NQR_line_MHz": 0.058}, "Se1": {"Vzz_1e21_V_per_m2": -3.69, "asymmetry": 0.19}, "Se2": {"Vzz_1e21_V_per_m2": 2.8, "asymmetry": 0.98}}}, "structure": {"cell": {"a": 16.7, "b": 4.345, "c": 8.515, "beta": 114.63}, "sites": [["Rb", "4i", 0.1309, 0, 0.0432], ["Li", "4i", 0.0623, 0, 0.394], ["Li", "4i", 0.3111, 0, 0.5411], ["Li", "4i", 0.4018, 0, 0.3626], ["Se", "4i", 0.1976, 0, 0.6659], ["Se", "4i", 0.477, 0, 0.7352]], "relaxed_in": "r²SCAN", "starting_structure": "a calculated one, made by putting other elements into a structure from the Materials Project or the Crystallography Open Database and relaxing it with the learned potential PET-OMat"}, "ground_state": {"method": "r²SCAN", "program": "dft", "energy_above_hull_meV_per_atom": 38, "magnetic_order": "none"}, "notes_on_the_results": {"notes": ["Where the asymmetry is near 1, Vzz's sign and axis say little."]}, "run_times": {"this_property": ["r²SCAN single point with electric field gradients (12 atoms, 144 k-points): 26 s on 4 vCPUs (Intel Xeon)."]}}